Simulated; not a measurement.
{"formula": "OsSb2", "space_group": "Pnnm", "property": "each d shell's own U and V, and the gap and moments with them", "method": {"name": "linear response for U and V, starting from the crystal as relaxed in r²SCAN", "program": "dft", "settings": {"element": "Os"}, "run_in": "PBEsol+U+V", "as_run": ["The DFT code calculated U and V by linear response in PBEsol, without spin and with no atom moved, and repeated that until they were self-consistent."], "by_quantity": ["band gap: PBEsol with its own U and V"], "in_general": "U, the repulsion within a d shell, and V, that with the ligands' p shells, come from their occupations' response to shifted levels, self-consistently in PBEsol, on the ground state's structure and magnetic order. A U belongs to its functional and orbitals, here the 2+ ions'. Gaps missed measured ones by 0.7 eV on average. A 3d oxide's valence top can be falsely O p, as in LiCoO₂. The DFT code calculates the states, their responses and each U and V. Our own scripts take means, gaps and orbitals' shares from its outputs, and the middle of any V that it gives only as a range.", "caveats": ["U and V are calculated, but the orbitals on which they act were chosen here partly for giving gaps nearer to some measured ones, perhaps including this crystal's."]}, "notes": ["The DFT code calculated U and V by linear response in PBEsol, without spin and with no atom moved, and repeated that until they were self-consistent."], "values": {"mean_U_by_linear_response_in_eV": 4.38, "mean_V_to_the_ligands_by_linear_response_in_eV": 0.32, "band_gap_by_PBEsol+U+V_in_eV": 0.43, "largest_moment_of_an_atom_by_PBEsol+U+V_in_μB": 0, "d_share_of_the_valence-band_top_by_PBEsol+U+V_in_%": 4}, "structure": {"cell": {"a": 5.967, "b": 6.723, "c": 3.243}, "sites": [["Os", "2a", 0, 0, 0], ["Sb", "4g", 0.1819, 0.3589, 0]], "relaxed_in": "r²SCAN", "starting_structure": "a measured one from the Crystallography Open Database"}, "notes_on_the_results": {"notes": ["U: Os 4.38 eV. V: Os–Sb 0.37 eV at 2.65 Å and 0.30 eV at 2.67 Å.", "Raising the d levels of one Os atom drives electrons out of its shell at 0.668 per eV with the potential held, and at 0.177 once the other electrons have responded. U is roughly the difference of those two rates' reciprocals.", "Occupations of the natural d orbitals, out of 1: Os, 7.11 electrons, 0.89, 0.87, 0.67, 0.62, 0.50 of each spin.", "Band gap: U and V give 0.43 eV, the same U alone gives 0.39 eV, and plain PBEsol gives 0.28 eV.", "Within 0.3 eV of the k-mesh's band edges, the valence band is 90% Sb p and 4% Os d, and the conduction band 63% Os d and 32% Sb p. Here d is counted on the 2+ ions' orbitals."]}, "run_times": {"this_calculation": ["PBEsol+U+V self-consistent Hubbard parameters by DFPT with ground states and bands (6 atoms, 16 k-points, 4-point q-mesh): 2.2 min on 4 vCPUs (Intel Xeon)."]}}